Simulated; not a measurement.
{"formula": "CoPt6Zn5", "space_group": "Immm", "property": "electric field gradients and quadrupole couplings", "method": {"name": "r²SCAN", "program": "dft", "known_error": "These runs use the DFT code's usual PAW data, as the ground state did."}, "notes": ["The gradients are for atoms at rest. Vzz is the tensor's principal value of largest size. A coupling is the size of eQVzz/h, for the isotope's tabulated quadrupole moment Q (Stone, IAEA, INDC(NDS)-0833, 2021). A site's number counts its element's sites in the structure's order.", "Spin–orbit coupling is left out, which can move the gradients at and beside Pt. In our tests it moved some heavy elements' by next to nothing, and Bi's in Bi₂Se₃ by over half.", "The gradients are those of the magnetic state, whose order, uneven filling of the orbitals or slight distortion can give a site a gradient or an asymmetry that the structure's symmetry forbids. Where it makes a site's atoms differ, the largest is given. An NQR line leaves out the hyperfine field of that order, which would split it.", "The remaining notes are on the crystal's structure and ground state.", "r²SCAN puts the magnetic metals Cr, Fe and Co too low in energy beside many of their compounds, so one that has been made can seem unstable, most of all where that element is among its competing phases.", "r²SCAN can give a metal moments that are too large, or that the real one lacks, and can choose the wrong order."], "caution": "Some of these results are doubtful; see the notes after them.", "structure": {"cell": {"a": 4.017, "b": 6.988, "c": 12.036}, "sites": [["Co", "2a", 0, 0, 0], ["Pt", "4h", 0, 0.2472, 0.5], ["Pt", "8l", 0, 0.2509, 0.1666], ["Zn", "2d", 0.5, 0, 0.5], ["Zn", "4i", 0, 0, 0.3318], ["Zn", "4j", 0.5, 0, 0.1618]], "relaxed_in": "r²SCAN", "starting_structure": "a calculated one from the Alexandria database"}, "values": {"sites": {"Co": {"Vzz_1e21_V_per_m2": -3.51, "asymmetry": 0.03, "isotope": "59Co", "quadrupole_coupling_size_MHz": 35.6, "highest_NQR_line_MHz": 7.63}, "Pt1": {"Vzz_1e21_V_per_m2": 18.7, "asymmetry": 0.2, "Vzz_axis": "along b"}, "Pt2": {"Vzz_1e21_V_per_m2": 19.4, "asymmetry": 0.11, "Vzz_axis": "along b"}, "Zn1": {"Vzz_1e21_V_per_m2": -2.5, "asymmetry": 0.03, "isotope": "67Zn", "quadrupole_coupling_size_MHz": 7.37, "highest_NQR_line_MHz": 2.21}, "Zn2": {"Vzz_1e21_V_per_m2": -2.27, "asymmetry": 0.03, "isotope": "67Zn", "quadrupole_coupling_size_MHz": 6.7, "highest_NQR_line_MHz": 2.01}, "Zn3": {"Vzz_1e21_V_per_m2": -1.86, "asymmetry": 0.09, "isotope": "67Zn", "quadrupole_coupling_size_MHz": 5.49, "highest_NQR_line_MHz": 1.64}}}, "ground_state": {"method": "r²SCAN", "program": "dft", "energy_above_hull_meV_per_atom": 15, "magnetic_order": "antiferromagnetic"}, "notes_on_the_results": {"notes": ["By Löwdin's projections in the DFT code, Pt1's d orbitals hold 9.26 electrons, and dxy + dx²−y² − (dxz + dyz)/2 − dz² is −0.06, with z along the axis of Vzz; Pt2's d orbitals hold 9.28 electrons, and dxy + dx²−y² − (dxz + dyz)/2 − dz² is −0.07, with z along the axis of Vzz. These counts move charge from anions to cations, so they compare only between sites with like neighbours, and to about 0.03 electron. A positive imbalance makes Vzz more positive, but uneven p orbitals, which aren't counted, often outweigh it.", "The gradient at Pt1 and Pt2 is what is left of large parts that cancel.", "At Co, Zn1, Zn2 and Zn3, a coarser mesh of k-points may change the gradient by up to a quarter, or by 0.04 × 10²¹ V/m² where it is small.", "We haven't compared a gradient at Pt1 and Pt2 with measurement, so the known error doesn't cover it."]}, "run_times": {"this_property": ["r²SCAN single point with electric field gradients, 3 runs (24 atoms, 576 k-points, spin-polarised): 3.9 to 11 min each on 16 vCPUs (Intel Xeon), summing to 21 min.", "r²SCAN search for the lowest filling of the orbitals with electric field gradients (24 atoms, 576 k-points, spin-polarised): 35 min on 16 vCPUs (Intel Xeon).", "r²SCAN single point with electric field gradients on a coarser k-mesh as a check, 3 runs (24 atoms, 288 k-points, spin-polarised): 3.4 to 7.7 min each on 16 vCPUs (Intel Xeon), summing to 18 min.", "r²SCAN search for the lowest filling of the orbitals with electric field gradients on a coarser k-mesh as a check (24 atoms, 288 k-points, spin-polarised): 14 min on 16 vCPUs (Intel Xeon).", "r²SCAN single point (24 atoms, 288 k-points, spin-polarised): 4.1 min on 16 vCPUs (AMD EPYC).", "Together these used 25 vCPU-hours."]}}